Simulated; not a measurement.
{"formula": "La2Cu4Ge3As", "space_group": "P4mm", "property": "plasma frequency and Fermi velocity", "method": {"name": "r²SCAN", "program": "The DFT code and BoltzTraP2 26.3.1", "known_error": "In our tests on 28 metals, its plasma frequencies missed the measured ones by 13% in the median and were mostly too high, most of all in the magnets Fe and FeSn, at 1.7 and 2.6 times the measured."}, "notes": ["BoltzTraP2 interpolated the bands from 288 irreducible k-points. The sums over the Fermi surface are at 300 K, without spin–orbit coupling. The plasma frequency is Drude's, unscreened. All electrons are taken to have one mean free path λ, which isn't calculated. Correlations that make electrons heavier are left out."], "values": {"plasma_frequency_eV": 3.11, "rms_fermi_velocity_1e5_m_per_s": 6.83, "resistivity_times_mean_free_path_1e-16_ohm_m2": 37.6, "lowest_plasma_frequency_eV": 1.91, "highest_plasma_frequency_eV": 3.57, "resistivity_times_mean_free_path_along_best_axis_1e-16_ohm_m2": 30.0, "resistivity_times_mean_free_path_along_worst_axis_1e-16_ohm_m2": 76.2}, "structure": {"cell": {"a": 4.221, "c": 10.177}, "sites": [["La", "1a", 0, 0, 0], ["La", "1b", 0.5, 0.5, 0.4987], ["Cu", "2c", 0.5, 0, 0.2481], ["Cu", "2c", 0.5, 0, 0.7444], ["Ge", "1a", 0, 0, 0.3722], ["Ge", "1a", 0, 0, 0.6214], ["Ge", "1b", 0.5, 0.5, 0.1295], ["As", "1b", 0.5, 0.5, 0.8771]], "relaxed_in": "r²SCAN", "starting_structure": "a calculated one, made by putting other elements into a structure from the Materials Project or the Crystallography Open Database and relaxing it with the learned potential PET-OMat"}, "ground_state": {"method": "r²SCAN", "program": "dft", "energy_above_hull_meV_per_atom": 32, "magnetic_order": "none"}, "notes_on_the_results": {"notes": ["The plasma frequency is 3.57 eV in the ab plane and 1.91 along c, with a root mean square of 3.11. On their own k-mesh, these sums have 0.14 states per eV and atom at the Fermi level.", "The resistivity times λ is 30.0 × 10⁻¹⁶ Ω m² in the ab plane and 76.2 along c, with a harmonic mean of 37.6."]}, "run_times": {"this_property": ["r²SCAN single point with band energies (10 atoms, 256 k-points, bands at 50 k-points): 30 s on 4 vCPUs (AMD EPYC).", "r²SCAN single point with band energies, 4 runs (10 atoms, 256 k-points): from 9 s (bands at 126 k-points) to 38 s (bands at 320 k-points) on 16 vCPUs (AMD EPYC), summing to 91 s.", "BoltzTraP2, band interpolation and Boltzmann transport, 3 runs (10 atoms): from 7 s (5 bands, 50 irreducible k-points) to 9 s (6 bands, 288 irreducible k-points) on 4 vCPUs (AMD EPYC), summing to 25 s.", "Together these used 28 vCPU-minutes."]}}